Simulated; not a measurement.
{"formula": "Sn5TeSe4", "space_group": "I4", "property": "surface energy and band edges", "of": {"face": "(1 0 0)", "termination": "half a plane of SnTe, with SnSe at 1.03 Å beneath it as cut"}, "method": {"name": "r²SCAN+rVV10 on a slab, with HSE06 for the band edges that are marked so", "program": "dft", "known_error": "In our tests on ten faces, ionisation energies were on average 0.4 eV off in HSE06 and 0.8 in r²SCAN, and up to 1.1 and 1.7 too low (MgO), and seven faces' affinities 0.3 and 0.4 eV off on average, and up to 0.9 and 1.2; the surface energy is untested."}, "notes": ["The cut leaves half of one plane on each side, and a face that ends in a whole plane can have very different values.", "The cut breaks 10.2 Sn–Se (3.01 to 3.13 Å) and 3.4 Sn–Te (3.13 Å) bonds per nm², for the two new faces together.", "The slab is bare and stoichiometric. A learned potential (PET-OMat) chose its cut and starting positions, from which r²SCAN+rVV10 relaxed it, with its middle held. A reconstruction may have been missed.", "The remaining notes are on the crystal's structure and ground state.", "The ground state's two gaps alone don't show whether spin–orbit coupling has inverted the bands.", "With spin–orbit coupling a gap in r²SCAN+rVV10 is usually too narrow, unless the bands are inverted, so it needn't be nearer the real one than the gap without."], "caution": "Some of these results are doubtful; see the notes after them.", "values": {"surface_energy_J_per_m2": 0.33, "ionisation_energy_eV": 4.37, "electron_affinity_eV": 3.92, "ionisation_energy_hse06_eV": 4.38, "electron_affinity_hse06_eV": 3.83, "gap_at_face_eV": 0.45, "tensile_surface_stress_averaged_over_directions_N_per_m": -0.1, "outer_atoms_move_out_from_slab_middle_A": {"Sn": -0.27, "Te": 0.01}}, "structure": {"cell": {"a": 9.589, "c": 6.144}, "sites": [["Sn", "2a", 0, 0, 0], ["Sn", "8c", 0.1083, 0.3071, 0.5275], ["Te", "2a", 0, 0, 0.489], ["Se", "8c", 0.1074, 0.2948, 0.9859]], "relaxed_in": "r²SCAN+rVV10", "starting_structure": "a calculated one from the Alexandria database", "slab": {"atoms": 100, "thickness_A": 24.0, "surface_cell": {"a": 6.14, "b": 19.18, "gamma": 90.0}}}, "ground_state": {"method": "r²SCAN+rVV10", "program": "dft", "energy_above_hull_meV_per_atom": 44, "magnetic_order": "none"}, "notes_on_the_results": {"notes": ["The values leave out spin–orbit coupling, which takes the crystal's gap from 0.45 to 0.28 eV, and can move both band edges. If it inverts the bands, the real face may have states that cross the gap.", "Another cut of this face gives 0.35 J/m².", "The remaining notes are on the crystal's structure and ground state.", "In r²SCAN+rVV10, a gap as narrow as this crystal's is often half the real one, or less."]}, "run_times": {"this_property": ["The learned potential PET-OMat, first guess at the structure, which DFT may not use (10 atoms): 14 s on 4 vCPUs (Intel Xeon).", "The learned potential PET-OMat, screening and relaxations of candidate slabs, 3 runs (at most 128 atoms): from 57 s (1 face) to 3.0 min (14 faces) on 16 vCPUs, summing to 5.7 min.", "r²SCAN+rVV10 relaxation in a fixed cell, 9 runs (cell with vacuum): from 31 s (30 atoms, 12 k-points, 7 steps) to 3.4 min (100 atoms, 8 k-points, 6 steps) on 16 vCPUs, summing to 14 min.", "r²SCAN+rVV10 single point, 15 runs: from 13 s (30 atoms, 6 k-points, cell with vacuum) to 2.6 min (100 atoms, 10 k-points, cell with vacuum) on 16 vCPUs, summing to 11 min.", "r²SCAN+rVV10 single point, 3 runs (10 atoms): from 13 s (5×5×5 k-mesh) to 36 s (120 k-points) on 4 vCPUs (AMD EPYC), summing to 81 s.", "r²SCAN+rVV10 single point with band energies, 4 runs (cell with vacuum): from 90 s (50 atoms, 15 k-points, bands at 14 k-points) to 5.2 min (100 atoms, 10 k-points, bands at 10 k-points) on 16 vCPUs (AMD EPYC), summing to 11 min.", "r²SCAN+rVV10 single point with band energies (10 atoms, 81 k-points, bands at 1 k-point): 7 s on 4 vCPUs (AMD EPYC).", "HSE06 single point with band energies (10 atoms, 81 k-points, bands at 3 k-points): 44 s on 16 vCPUs (Intel Xeon).", "HSE06 single point, 4 runs (cell with vacuum): from 83 s (30 atoms, 6 k-points) to 4.6 min (40 atoms, 9 k-points) on 16 vCPUs (AMD EPYC), summing to 13 min.", "Together these used 15 vCPU-hours.", "These runs were for 5 cuts of its faces together."]}}